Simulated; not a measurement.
{"formula": "TlBiP2Se6", "space_group": "P2_1/c", "property": "electric field gradients and quadrupole couplings", "method": {"name": "r²SCAN+rVV10", "program": "dft", "known_error": "In our tests on 74 crystals, 83 quadrupole couplings of various elements lay typically 10% from the measured ones, and within 25% four times in five, though small ones can be far off."}, "notes": ["The gradients are for atoms at rest. Vzz is the tensor's principal value of largest size. A coupling is the size of eQVzz/h, for the isotope's tabulated quadrupole moment Q (Stone, IAEA, INDC(NDS)-0833, 2021, and for Bi arXiv:2503.19488). A site's number counts its element's sites in the structure's order. The gradients are calculated with harder PAW data than usual, which can change the gradients at elements other than Bi by about a tenth.", "Spin–orbit coupling is left out, which can move the gradients at and beside Tl and Bi. In our tests it moved some heavy elements' by next to nothing, and Bi's in Bi₂Se₃ by over half.", "The remaining notes are on the crystal's structure and ground state.", "Without spin–orbit coupling, the gap in r²SCAN+rVV10 of a compound of Pb, Bi or Po can be far wider than the real one, as it is in PbTe and Bi₂Te₃.", "With spin–orbit coupling a gap in r²SCAN+rVV10 is usually too narrow, so it needn't be nearer the real one than the gap without."], "caution": "Some of these results are doubtful; see the notes after them.", "structure": {"cell": {"a": 12.585, "b": 7.513, "c": 12.343, "beta": 113.65}, "sites": [["Tl", "4e", 0.0768, 0.0766, 0.3466], ["Bi", "4e", 0.3793, 0.6443, 0.6582], ["P", "4e", 0.2624, 0.5932, 0.306], ["P", "4e", 0.2617, 0.1296, 0.6835], ["Se", "4e", 0.0879, 0.2338, 0.6001], ["Se", "4e", 0.1627, 0.6953, 0.6839], ["Se", "4e", 0.1911, 0.0075, 0.9274], ["Se", "4e", 0.3294, 0.0063, 0.5604], ["Se", "4e", 0.3862, 0.1812, 0.3068], ["Se", "4e", 0.444, 0.6886, 0.3866]], "relaxed_in": "r²SCAN+rVV10", "starting_structure": "a measured one from the Crystallography Open Database"}, "values": {"sites": {"Tl": {"Vzz_1e21_V_per_m2": -4.45, "asymmetry": 0.66}, "Bi": {"Vzz_1e21_V_per_m2": -5.61, "asymmetry": 0.57, "Vzz_axis": "at 39° to its shortest bond (to Se)", "isotope": "209Bi", "quadrupole_coupling_size_MHz": 57.3, "highest_NQR_line_MHz": 9.29}, "P1": {"Vzz_1e21_V_per_m2": -1.23, "asymmetry": 0.4}, "P2": {"Vzz_1e21_V_per_m2": -1.47, "asymmetry": 0.42}, "Se1": {"Vzz_1e21_V_per_m2": 47.2, "asymmetry": 0.14}, "Se2": {"Vzz_1e21_V_per_m2": 38.9, "asymmetry": 0.84}, "Se3": {"Vzz_1e21_V_per_m2": 45.5, "asymmetry": 0.45}, "Se4": {"Vzz_1e21_V_per_m2": 40.6, "asymmetry": 0.71}, "Se5": {"Vzz_1e21_V_per_m2": 38.9, "asymmetry": 0.34}, "Se6": {"Vzz_1e21_V_per_m2": 38.8, "asymmetry": 0.71}}}, "ground_state": {"method": "r²SCAN+rVV10", "program": "dft", "energy_above_hull_meV_per_atom": 0, "magnetic_order": "none"}, "notes_on_the_results": {"notes": ["By Löwdin's projections, Bi's p orbital along the axis of Vzz holds 0.77 electrons, and the two across it 0.75 each on average. These counts move charge from anions to cations, so they compare only between sites with like neighbours, and to about 0.03 electron. In our tests an imbalance of under 0.2 electron followed the gradient poorly.", "Where the asymmetry is near 1, Vzz's sign and axis say little.", "The remaining notes are on the crystal's structure and ground state.", "The ground state's band edges weren't searched for again with spin–orbit coupling, so its gap with that may be too wide."]}, "run_times": {"this_property": ["r²SCAN+rVV10 single point with electric field gradients (40 atoms, 45 k-points, 800 eV cutoff): 2.0 min on 16 vCPUs (AMD EPYC).", "r²SCAN+rVV10 single point (40 atoms, 45 k-points): 69 s on 16 vCPUs (AMD EPYC).", "Together these used 51 vCPU-minutes."]}}